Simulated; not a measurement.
{"formula": "OsSbS", "space_group": "P2_1/c", "property": "refractive index and optical absorption", "method": {"name": "r²SCAN by independent particles, moved to HSE06's gap, without excitons, local fields, phonons or spin–orbit coupling", "program": "our DFT code", "known_error": "In our tests on 54 crystals with direct gaps over 1.2 eV, it missed the refractive index measured below the gap by 3% on average, while Abbe numbers were about a quarter too high, and absorption near the edge was often only half the measured."}, "notes": ["If p, d or f levels of Os and Sb form a band edge, spin–orbit coupling mixes them, which can brighten a weak or forbidden transition, though not one that parity forbids, and can shrink the spread between polarisations.", "The onsets share the error of HSE06's gap. In our tests on 13 compounds of Ru, Rh or Os without moments, to which it gave under 2.3 eV, HSE06's gap was always wider than the measured one, by 0.35 eV on average.", "Coordinates of k are in the reciprocal axes of the conventional cell.", "The remaining notes are on the crystal's structure and ground state.", "The gap in r²SCAN is typically 20 to 30% too narrow, by our tests."], "caution": "Some of these results are doubtful; see the notes after them.", "values": {"refractive_index_at_long_wavelengths": 3.77, "electronic_permittivity": 14.2, "refractive_index_at_589_nm": 4.66, "refractive_index_at_589_nm_by_polarisation": {"at 6° from a": 4.33, "nearly perpendicular to the ab plane": 4.58, "along b": 5.04}, "birefringence_at_long_wavelengths": 0.138, "birefringence_at_589_nm": 0.71, "abbe_number": null, "onset_of_direct_absorption_at_1_per_μm_eV": 2.11, "onset_above_band_gap_eV": 0.2, "onset_of_direct_absorption_at_10_per_μm_eV": 2.26, "direct_absorption_at_589_nm_per_μm": 0.85, "efficiency_of_an_ideal_solar_cell_0.5_μm_thick_by_direct_absorption_percent": 18.6}, "structure": {"cell": {"a": 6.243, "b": 6.164, "c": 6.252, "beta": 111.48}, "sites": [["Os", "4e", 0.2044, 0.0132, 0.1978], ["Sb", "4e", 0.3509, 0.6296, 0.1277], ["S", "4e", 0.1466, 0.1323, 0.8197]], "relaxed_in": "r²SCAN", "starting_structure": "a calculated one from the Materials Project"}, "ground_state": {"method": "r²SCAN", "program": "our DFT code", "energy_above_hull_meV_per_atom": 0, "magnetic_order": "none"}, "repeats": [{"of": "an absorption spectrum", "report": ["Where the record gives no value, any figure that this repeat has for it isn't a value either.", "Optical spectrum by independent particles, in VASP with r²SCAN, on the structure that r²SCAN relaxed in our DFT code, without excitons, local fields, phonons or spin–orbit coupling. It takes from our DFT code what the highest bands add to ε₁. VASP's own direct gap at our DFT code's k-point is 1.44 eV, against 1.44 in our DFT code. VASP's spectrum is moved to the first run's gaps in HSE06, which weren't repeated here. VASP's usual k-meshes left some of the spectrum's values unsettled, so they are all from a denser run.", "It gives: Kane energy of the transition across the least direct gap, 0.06 eV; photon energy at which absorption reaches 1 per μm, 2.13 eV; height of the onset of absorption above the band gap, 0.22 eV; spread of the onset of absorption between polarisations, 0.18 eV; refractive index at 589 nm, 4.62; electronic permittivity by independent particles, 14.16; long-wave birefringence by independent particles, 0.133; limiting solar efficiency of a film 500 nm thick, 18.0%.", "What follows moves so much on a coarser k-mesh that VASP's result doesn't count as converged, and so it is set aside: absorption coefficient at 589 nm, 0.56 per μm (0.25 per μm on the coarser); birefringence at 589 nm, 0.653 (0.619 on the coarser)."]}], "notes_on_the_results": {"notes": ["Every transition is moved up by 0.59 eV, which makes the least direct gap 2.04 eV, as in HSE06. The band gap in HSE06 is 1.91 eV, and without phonons nothing is absorbed between the two.", "The transition across r²SCAN's least direct gap, at a point near k = (0.23, 0.31, 0.1), is weak: its Kane energy 2|p|²/m is 0.06 eV, as a mean over polarisations. The first transition at that point whose mean Kane energy is 1 eV or more lies 1.86 eV higher.", "Some polarisation reaches 1 per μm at 2.07 eV, and at 2.27 eV all of them do, a spread of 0.20 eV. The first polarisation lies along b and the last at 5° from a, 90° apart.", "Up to 9 eV, the mean ε₂, smoothed, has a peak of 22 at 4.6 eV.", "Light of 589 nm lies above the direct gap, so the index there is the real part of a complex one, which we haven't tested and which can change fast with the wavelength. The mean index rises by 0.1296 from 656 to 486 nm, for an Abbe number of 28.3, which doesn't count, since the crystal absorbs at or near those wavelengths.", "Sunlight (AM1.5G) offers 16.7 mA/cm² above the band gap of 1.91 eV, of which a film 500 nm thick on a mirror, with no reflection at its front, absorbs 12.6 by direct transitions. With only the radiative loss of a perfect absorber with that gap, a film's efficiency would be 18.6%.", "Spin–orbit coupling, which is left out, narrows the least direct gap by 0.12 eV, and may move the onsets by as much."]}, "run_times": {"this_property": ["Our DFT code, HSE06 single point with band energies (12 atoms, 72 k-points, bands at 7 k-points): 40 s on 16 vCPUs (AMD EPYC).", "Our DFT code, r²SCAN single point with independent-particle optics, 2 runs (12 atoms, 72 k-points): 13 s (1 k-point for the optics, 37 empty bands) and 4.3 min (65 empty bands) on 4 vCPUs (AMD EPYC).", "Together these used 29 vCPU-minutes."]}}